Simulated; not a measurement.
{"formula": "HfPd9Al2", "space_group": "P4/mmm", "property": "electric field gradients and quadrupole couplings", "method": {"name": "r²SCAN", "program": "our DFT code", "known_error": "In our tests on 74 crystals, 83 quadrupole couplings of various elements lay typically 10% from the measured ones, and within 25% four times in five, though small ones can be far off."}, "notes": ["The gradients are for atoms at rest. Vzz is the tensor's principal value of largest size. A coupling is the size of eQVzz/h, for the isotope's tabulated quadrupole moment Q (Stone, IAEA, INDC(NDS)-0833, 2021). A site's number counts its element's sites in the structure's order.", "Spin–orbit coupling is left out, which can move the gradients at and beside Hf. In our tests it moved some heavy elements' by next to nothing, and Bi's in Bi₂Se₃ by over half."], "caution": "Some of these results are doubtful; see the notes after them.", "values": {"sites": {"Hf": {"Vzz_1e21_V_per_m2": -0.36, "asymmetry": 0.0, "isotope": "177Hf", "quadrupole_coupling_size_MHz": 29.0, "highest_NQR_line_MHz": 6.21}, "Pd1": {"Vzz_1e21_V_per_m2": -11.3, "asymmetry": 0.0, "isotope": "105Pd", "quadrupole_coupling_size_MHz": 180, "highest_NQR_line_MHz": 53.9}, "Pd2": {"Vzz_1e21_V_per_m2": -5.81, "asymmetry": 0.1, "isotope": "105Pd", "quadrupole_coupling_size_MHz": 92.7, "highest_NQR_line_MHz": 27.8}, "Pd3": {"Vzz_1e21_V_per_m2": -4.35, "asymmetry": 0.0, "isotope": "105Pd", "quadrupole_coupling_size_MHz": 69.5, "highest_NQR_line_MHz": 20.8}, "Pd4": {"Vzz_1e21_V_per_m2": -7.54, "asymmetry": 0.18, "isotope": "105Pd", "quadrupole_coupling_size_MHz": 120, "highest_NQR_line_MHz": 35.8}, "Al": {"Vzz_1e21_V_per_m2": 0.04, "asymmetry": 0.0, "Vzz_axis": "along c", "isotope": "27Al", "quadrupole_coupling_size_MHz": 0.145, "highest_NQR_line_MHz": 0.044}}}, "structure": {"cell": {"a": 3.935, "c": 11.591}, "sites": [["Hf", "1a", 0, 0, 0], ["Pd", "1c", 0.5, 0.5, 0], ["Pd", "2e", 0, 0.5, 0.5], ["Pd", "2h", 0.5, 0.5, 0.3355], ["Pd", "4i", 0, 0.5, 0.1722], ["Al", "2g", 0, 0, 0.3411]], "relaxed_in": "r²SCAN", "starting_structure": "a calculated one from the Alexandria database"}, "ground_state": {"method": "r²SCAN", "program": "our DFT code", "energy_above_hull_meV_per_atom": 23, "magnetic_order": "none"}, "notes_on_the_results": {"notes": ["By Löwdin's projections, Al's p orbital along the axis of Vzz holds 0.68 electrons, and the two across it 0.67 each on average. These counts move charge from anions to cations, so they compare only between sites with like neighbours, and to about 0.03 electron. In our tests an imbalance of under 0.2 electron followed the gradient poorly.", "The gradient at Pd1, Pd2, Pd3 and Pd4 is what is left of large parts that cancel. In our repeats of gradients over 0.3 × 10²¹ V/m² that passed our other checks, our DFT code's and VASP's sizes differed by over a quarter at 3 of 36 sites of Pd and 12 of 55 of Pt.", "At Hf, Pd1, Pd2, Pd3 and Pd4, a coarser mesh of k-points may change the gradient by up to a quarter, or by 0.04 × 10²¹ V/m² where it is small."]}, "run_times": {"this_property": ["Our DFT code, r²SCAN single point with electric field gradients (12 atoms, 1,024 k-points): 13 s on 16 vCPUs (AMD EPYC).", "Our DFT code, r²SCAN single point with electric field gradients (12 atoms, 486 k-points): 27 s on 4 vCPUs (AMD EPYC).", "Our DFT code, r²SCAN single point (12 atoms, 486 k-points): 38 s on 4 vCPUs (AMD EPYC).", "Together these used 7.8 vCPU-minutes."]}}